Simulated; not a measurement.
{"formula": "Ru5CuAl6", "space_group": "Immm", "property": "orbital make-up of the electronic states", "method": {"name": "r²SCAN, with Löwdin's projections of the states", "program": "our DFT code", "known_error": "In our tests on 61 crystals, our DFT code and VASP agreed within 0.05 eV on a centre and 1 point on a share nine times in ten, but another choice of orbitals often changes a share by 10 to 60% of itself, and typically moves a centre by 0.1 eV, or by 0.3 for an early metal's d and 0.7 for a metal's p."}, "notes": ["Our DFT code projects the states on free atoms' orbitals, made orthogonal by Löwdin's method, and our own script averages over energy, so counts and shares are approximate.", "A shell's centre is the mean energy of the middle 80% of its filled states, over all its element's atoms, and its marks are the means around their 10% and 90% points. Its count includes its share of the bonds, so a formally empty shell has one too.", "Energies are from the Fermi level, and states are counted down to −12 eV, or −17 for Al 3p. A shell may have gaps between its marks, so its centre is a mean and needn't be a level. Weight in a distant band can pull a mark far out, and the centre too.", "Densities of states are of both spins, and are converged to about 5%, except beside narrow peaks and in dips. Those at the Fermi level are averaged over about 0.1 eV, so beside a steep edge they take in its tail.", "The rest of the states lies in shells that aren't named, such as most elements' outer s, or in no orbital, as between the atoms. Most metals' empty p shells aren't projected on, so their neighbours' counts and shares take in part of that weight."], "values": {"filled_shells": {"Ru 4d": {"electrons_per_atom": 7.7, "centre_eV": -2.12, "lower_mark_eV": -4.9, "upper_mark_eV": -0.5}, "Cu 3d": {"electrons_per_atom": 9.7, "centre_eV": -3.44, "lower_mark_eV": -4.5, "upper_mark_eV": -2.3}, "Al 3p": {"electrons_per_atom": 2.0, "centre_eV": -3.82, "lower_mark_eV": -7.3, "upper_mark_eV": -1.0}}, "states_at_the_fermi_level_per_eV_per_atom": 0.4, "mean_states_per_eV_per_atom_in_ranges_from_the_fermi_level": {"−1.5 to 0 eV": 1.08, "−0.3 to 0 eV": 0.64, "0 to 0.3 eV": 0.29, "0 to 1.5 eV": 0.2}, "shares_at_the_fermi_level_percent": {"Ru 4d": 71, "Al 3p": 17, "Cu 3d": 3, "the rest": 8}, "states_at_the_fermi_level_per_eV_per_atom_of_its_element": {"Ru 4d": 0.68, "Cu 3d": 0.13, "Al 3p": 0.14}}, "structure": {"cell": {"a": 4.194, "b": 6.024, "c": 12.535}, "sites": [["Ru", "2a", 0, 0, 0], ["Ru", "4i", 0, 0, 0.345], ["Ru", "4j", 0.5, 0, 0.1693], ["Cu", "2d", 0.5, 0, 0.5], ["Al", "4h", 0, 0.2673, 0.5], ["Al", "8l", 0, 0.242, 0.1709]], "relaxed_in": "r²SCAN", "starting_structure": "a calculated one from the Alexandria database"}, "ground_state": {"method": "r²SCAN", "program": "our DFT code", "energy_above_hull_meV_per_atom": 0, "magnetic_order": "none"}, "notes_on_the_results": {"notes": ["Within 1.5 eV of the Fermi level the density of states, per eV and atom and averaged over about 0.1 eV, is highest (1.42) at −1.20 eV. It stays above half of that from −1.83 to −0.18 eV, which reaches beyond those 1.5 eV. Within 1.5 eV of the Fermi level it is lowest (0.12) at +1.00 eV."]}, "run_times": {"this_property": ["Our DFT code, r²SCAN single point with density of states (12 atoms, 9×9×9 k-mesh, 17×17×17 k-mesh for the density of states): 47 s on 16 vCPUs (AMD EPYC)."]}}